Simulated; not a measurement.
{"formula": "Sr3Ti2O6", "space_group": "Immm", "property": "electric field gradients and quadrupole couplings", "method": {"name": "r²SCAN+U (U = 1.4 eV on Ti)", "program": "dft", "known_error": "In our tests on 74 crystals, none a known magnet or with a U, 83 quadrupole couplings lay typically 10% from the measured ones, but small ones can be far off, and in four salts with nearly degenerate d orbitals Fe's Mössbauer splittings were mostly 1.6 to 3 times too large."}, "notes": ["The gradients are for atoms at rest. Vzz is the tensor's principal value of largest size. A coupling is the size of eQVzz/h, for the isotope's tabulated quadrupole moment Q (Stone, IAEA, INDC(NDS)-0833, 2021). A site's number counts its element's sites in the structure's order.", "The gradients are those of the magnetic state, whose order, uneven filling of the orbitals or slight distortion can give a site a gradient or an asymmetry that the structure's symmetry forbids. Where it makes a site's atoms differ, the largest is given. An NQR line leaves out the hyperfine field of that order, which would split it.", "The remaining notes are on the crystal's structure and ground state.", "r²SCAN+U can choose the wrong magnetic order, or give one to a crystal that really has none.", "A U can give moments to a compound with one d electron that really has none, as it does the metal SrVO₃, and VO₂, whose ions really pair.", "With a U, an order of the d orbitals can distort a crystal far more than it really does."], "caution": "Some of these results are doubtful; see the notes after them.", "structure": {"cell": {"a": 3.866, "b": 3.98, "c": 20.189}, "sites": [["Sr", "2a", 0, 0, 0], ["Sr", "4i", 0, 0, 0.1837], ["Ti", "4i", 0, 0, 0.4026], ["O", "4i", 0, 0, 0.3052], ["O", "4j", 0.5, 0, 0.0927], ["O", "4j", 0.5, 0, 0.4158]], "relaxed_in": "r²SCAN+U (U = 1.4 eV on Ti)", "starting_structure": "a calculated one from the Alexandria database"}, "values": {"sites": {"Sr1": {"Vzz_1e21_V_per_m2": 3.87, "asymmetry": 0.93, "isotope": "87Sr", "quadrupole_coupling_size_MHz": 28.5, "highest_NQR_line_MHz": 4.4}, "Sr2": {"Vzz_1e21_V_per_m2": -5.19, "asymmetry": 0.51, "isotope": "87Sr", "quadrupole_coupling_size_MHz": 38.3, "highest_NQR_line_MHz": 6.25}, "Ti": {"Vzz_1e21_V_per_m2": -3.76, "asymmetry": 0.77, "Vzz_axis": "along b (towards a neighbouring O)", "isotope": "49Ti", "quadrupole_coupling_size_MHz": 22.5, "highest_NQR_line_MHz": 4.51}, "O1": {"Vzz_1e21_V_per_m2": -1.35, "asymmetry": 0.78, "isotope": "17O", "quadrupole_coupling_size_MHz": 0.834, "highest_NQR_line_MHz": 0.229}, "O2": {"Vzz_1e21_V_per_m2": -1.87, "asymmetry": 0.44, "isotope": "17O", "quadrupole_coupling_size_MHz": 1.16, "highest_NQR_line_MHz": 0.334}, "O3": {"Vzz_1e21_V_per_m2": -2.18, "asymmetry": 0.08, "isotope": "17O", "quadrupole_coupling_size_MHz": 1.35, "highest_NQR_line_MHz": 0.403}}}, "ground_state": {"method": "r²SCAN+U", "program": "dft", "energy_above_hull_meV_per_atom": 64, "magnetic_order": "antiferromagnetic"}, "notes_on_the_results": {"notes": ["At Sr1, Sr2, O1, O2 and O3, a coarser mesh of k-points may change the gradient by up to a quarter, or by 0.04 × 10²¹ V/m² where it is small.", "Where the asymmetry is near 1, Vzz's sign and axis say little.", "The remaining notes are on the crystal's structure and ground state.", "The crystal's relaxation began in space group I4/mmm with 11 atoms in the primitive cell, and didn't keep that symmetry.", "The lowest calculated mixture of competing phases rests on the fitted energy of Ti, with which that metal's compounds are usually off by 0.1 eV for each of its atoms, and seldom by over 0.3. Alloys and other metal-rich compounds of Ti are left out in r²SCAN+U, and one of them might lower the mixture.", "Against the structure on which the magnetic orders were first compared, the lowest one's relaxation strains the crystal by up to 1.7% and shifts atoms by up to 0.10 Å.", "The electrons with a U may settle in several states, and this is the lowest that a search found in this cell.", "The crystal comes out as a metal with its U, which suits insulators: a U favours moments, and an order of charges or orbitals that would open a gap can be missed."]}, "run_times": {"this_property": ["r²SCAN+U single point with electric field gradients, 2 runs (22 atoms, spin-polarised): 38 s (360 k-points) and 86 s (756 k-points) on 16 vCPUs (AMD EPYC)."]}}